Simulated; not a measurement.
{"formula": "Ti4N5", "space_group": "I4/m", "property": "optical response and colour of a metal", "method": {"name": "r²SCAN", "program": "dft", "known_error": "In our tests on 21 metals, its reflectance near 633 nm missed the measured one by 4 percentage points in the median, but by 19 to 28 in copper, TiN and AuAl₂, and in an earlier test by 38 in VN."}, "notes": ["The spectrum is that of independent particles, without local fields or spin–orbit coupling. The free electrons' damping isn't calculated, but taken as 0.1 eV. The transitions between bands are smeared by 0.1 eV, and their lifetimes, which would smooth peaks and dips, are left out.", "A reflectance is a flat surface's at normal incidence, and the colour is that of its mirror reflection in daylight. They and ε are means over polarisations. The film is free-standing and has that mean ε, and the sunlight is AM1.5G. The sphere is far smaller than the wavelength, and a value for a range is a mean over photon energy. The dip is the lowest clear local minimum from 390 to 750 nm, and its place is only rough.", "The lowest plasmon is taken as the first energy at which ε₁ rises through zero with an ε₂ under 2, or under 5 if that zero is sharp. The strongest peak of energy loss can lie far higher."], "structure": {"cell": {"a": 6.655, "c": 4.133}, "sites": [["Ti", "8h", 0.1035, 0.2893, 0], ["N", "2a", 0, 0, 0], ["N", "8h", 0.1857, 0.6088, 0]], "relaxed_in": "r²SCAN", "starting_structure": "a calculated one from the Alexandria database"}, "values": {"unscreened_plasma_energy_of_free_electrons_eV": 3.58, "least_unscreened_plasma_energy_over_polarisations_eV": 3.44, "polarisation_of_plasmon_and_onset": "along c", "lowest_plasmon_eV": 1.21, "interband_onset_eV": null, "width_of_clear_window_above_plasmon_eV": 0.0, "reflectance_percent": {"450 nm": 33, "550 nm": 40, "633 nm": 39, "650 nm": 38}, "permittivity_at_633_nm": {"ε1": 12, "ε2": 11}, "dip_in_reflectance": {"wavelength_nm": 440, "reflectance_percent": 33}, "interband_ε2": {"0.5 eV": 23, "0.75 eV": 10, "1 eV": 4.9, "1.25 eV": 3.4, "1.5 eV": 4.2, "2 eV": 11, "3 eV": 10, "5 eV": 9.3}, "colour_CIELAB": {"L*": 69, "a*": -2, "b*": 6, "C*": 6}, "sunlight_absorbed_by_an_opaque_piece_percent": 60, "daylight_through_a_10_nm_film_percent": 36, "width_of_hyperbolic_range_eV": 0.0, "absorption_of_a_small_sphere_in_water_um2_per_um3": {"400 to 700 nm": 11, "700 to 1350 nm": 9.1}, "mean_interband_ε2_from_800_to_2500_nm": 7.8}, "ground_state": {"method": "r²SCAN", "program": "dft", "energy_above_hull_meV_per_atom": 43, "magnetic_order": "none"}, "notes_on_the_results": {"notes": ["The free electrons' plasma energy is 3.58 eV (3.4 across c and 3.8 along c). The plasmon is given for light polarised along c, where the crystal conducts best. With the transitions between bands, the lowest plasmon lies at 1.21 eV, where that polarisation's ε₁ rises through zero and ε₂, with the free electrons' part, is 2.5. With such a loss a zero counts only if its width is under a fifth of its energy, and this one's width is 0.13 eV, which depends on the assumed damping. By axis, the lowest plasmons are: none under 8 eV (a zero at 1.08 eV is too damped) across c and 1.21 eV along c.", "Up to 8 eV, the mean ε₂ of the transitions between bands has local peaks of 12 at 2.1 eV and 12 at 3.2 eV. For light polarised along c, the ε₂ of the transitions between bands is already over 1 at 0.3 eV, the lowest energy that is looked at, so no onset is given. It is over 1 at the plasmon, so no clear window, in which it would stay under 1, opens there.", "At 633 nm, depending on the polarisation, it reflects 37% across c and 43% along c, a contrast of 6 points.", "Between 0.5 and 5 eV, a small sphere of it in water absorbs with its most prominent peak at 1.12 eV, where its cross-section for each volume is 21 μm² per μm³ and ε is −3.2 + 3.4i for the polarisation that absorbs most. By 5 eV that cross-section has risen further, to 38. The sphere's plasmon needs ε₁ near −3.5 and a small ε₂.", "From 6.65 eV to 7.01 eV, ε₁ is negative for one polarisation and positive for another, and that is the widest of several such stretches. But to count as hyperbolic it has to be larger in size than ε₂ in both, and no such range is 0.05 eV wide. Within that stretch it comes nearest at 6.80 eV, where ε is 0.62 + 8.5i across c and −0.57 + 7.8i along c."]}, "run_times": {"this_property": ["r²SCAN single point with independent-particle optics (9 atoms, 768 k-points, 52 empty bands): 7.8 min on 4 vCPUs (AMD EPYC)."]}}